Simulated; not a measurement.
{"fragment": "O3", "formula": "O3", "covered_by": "O*, 10 in the cell, or 9.9 a nm²", "face": "Rh(111)", "about": "Part of a network of reactions for the thermal atomic layer deposition of Rh on itself. The slab was cut from the crystal at rev-vdW-DF2's lattice (a = 3.811 Å), and is 6.6 Å thick, with its lowest 50% of atoms held. In rev-vdW-DF2's tests of this slab with Cl, CO and an adatom, a finer k-mesh than the energies' moved an energy of adsorption by up to 0.01 eV (0.6%), a wider cell (where the site was the same) by 0.04 eV (2.1%), and more held layers by 0.06 eV (3.0%), where the percentages are of those energies' mean size. The clean slab has no moment in rev-vdW-DF2, but r²SCAN+rVV10 has a magnetic state that is 3 meV an atom lower, which isn't used.", "method": "Plane-wave PAW DFT in our DFT code. rev-vdW-DF2 made the structures and vibrations, from starts that learned potentials proposed, and r²SCAN+rVV10, optB88-vdW and RPBE are single points on those structures. optB88-vdW is close kin to rev-vdW-DF2, so their agreement shows little. RPBE has no dispersion, so it binds large fragments too weakly, to the slab and to each other. A star marks what is adsorbed. Energies are electronic, with no zero-point energy unless they say so. PET-MAD ran with D3 dispersion. The slab is Rh64, with its lowest 32 atoms held, in a cell of 1.01 nm² by 25 Å, with a dipole correction. Its k-mesh is 2×2 shifted for structures and 3×3 shifted for energies, which are extrapolated from a Gaussian smearing of 0.2 eV. Each energy had a search for lower electronic states. rev-vdW-DF2's also tested for a magnet, and the other methods have spin only where it found one. In a bond or a structure the slab's atoms are marked (s) and the layer's (l), and z is from the slab's highest atom under the layer alone. Atoms count as bonded within 1.22 times the sum of their covalent radii plus 0.1 Å, and hollows of different stacking aren't told apart. Wavenumbers are with the slab held still, so by the reduced mass the stretch of a bond to one of its atoms is too low, by up to about half where that atom is much the lighter. The layer is held still too, so the stretch of a heavy atom's bond to one of its light atoms can be several times too low. The layer's copies are spectators, and whatever the equation names is added to them. Every structure has that same count, which stay whole on the slab but are arranged anew, and its energy is taken against the layer alone, as its own search arranged it, which needn't be the lowest way. What is added can squeeze the spectators into the rest of a small cell, which can cost more than on a wide face at this coverage. Only a metal atom that is added, bare or in a complex, may bond to spectators, and not if one of its ligands is their like. Any other bond to one counts as another species, and so as another step. Whether such a layer would form, or last at a process's temperature, isn't tested here.", "the_layer_alone_in_rev-vdW-DF2": {"copies_by_their_bonds": {"O to 3 Rh": 10}}, "known_errors": ["Against 9 binding energies of H, O and small molecules on Ru, Rh and Ir, derived from measurements, the mean absolute error was 0.33 eV (29% of the mean size) in rev-vdW-DF2, 0.49 (43%) in r²SCAN+rVV10, 0.33 (29%) in optB88-vdW and 0.29 (25%) in RPBE. In rev-vdW-DF2, all of them were too strong. RPBE's error is mostly that of NH₃ and two alkanes, which it binds too weakly or not at all. In rev-vdW-DF2, 7 differences between them of over 0.2 eV (0.61 on average) were 25% off, and 100% had the right sign. So rev-vdW-DF2 missed our pass mark (0.2 eV and 25%, with differences under 50% off and 85% right in sign). Trends between faces are barely tested. No measured case had a halogen, a precursor or a large ligand, or was on Mo or a compound.", "That check is of clean faces. Among spectators only two values were checked, water's binding among O on Ru and CO's barrier to burning among O on Rh (with 0.44 of a layer, against the measured 0.5), and the mean absolute error was 0.18 eV (20% of the mean size) in rev-vdW-DF2, 0.33 (37%) in r²SCAN+rVV10, 0.18 (21%) in optB88-vdW and 0.27 (30%) in RPBE. These are too few for a pass.", "A lower arrangement may exist. A fragment that is no step's reactant has seldom had such a start.", "Of 161 random states and tops on covered faces, a search twice as long from another seed found one lower by over 0.1 eV for 29 (18%), by 1.12 eV at most, and only a higher one for 25. It found one for 1 of the 2 that had none.", "In 14 random cases with no spin in the narrower cells, VASP's r²SCAN+rVV10 gave the saddles' heights over their two ends within 0.008 eV of this program's on average (1.0% of their mean size), and 0.04 eV at worst."], "search": "The learned potential PET-MAD relaxed 56 starts, and then 32 changes to the lowest. The starts brought the free molecule down onto the layer or into a hole in it, or took its poses from the clean face, so a lower form may lie behind a barrier. Some were set aside, as it broke up (19 starts). Another learned potential relaxed the lowest again. DFT relaxed 7 of the proposed structures.", "reaction": "O3(g) → O3*", "its_energy_eV": {"covered": {"rev-vdW-DF2": -1.19, "r²SCAN+rVV10": -1.51, "optB88-vdW": -1.28, "RPBE": -0.27, "range": "1.24 eV, 117% of their mean size (0.32 eV without RPBE)", "signs": "agree"}}, "entrance": "PET-MAD pressed the molecule through the layer onto the slab and lifted it off in several ways, and DFT relaxed only the highest point of the lowest one or two, with the height of its centre held and springs that keep its bonds from stretching far, which can raise it. A point whose layer then moved by over 0.8 Å is passed over, so the easiest way in may be lower. It lay 3.4 Å from the slab, and at -0.19 eV against the free molecule in rev-vdW-DF2. So no clear barrier over the gas was seen, but the potential may hide one further in.", "in_rev-vdW-DF2": {"bonded": "O to 1 Rh (×2)", "bonds_to_the_slab_Å": {"O1–Rh(s)": [1.98], "O3–Rh(s)": [1.98]}, "own_bonds_Å": {"O1–O2": 1.41, "O2–O3": 1.41}, "bader_charge_e": -0.64, "bader_charges_e": {"O1": -0.33, "O2": 0.02, "O3": -0.33}, "work_function_eV": {"the_layer_alone": 6.58, "with_it": 6.8}, "wavenumbers_cm-1": "84 129 157 232 339 406 500 562 794", "to_the_nearest_spectators_Å": ["O3–O(l) 3.08", "O1–O(l) 3.08", "O3–O(l) 3.14"], "structure_Å": "O1 0.00 0.00 1.80; O2 -0.01 -1.34 2.22; O3 1.15 -2.01 1.80; Rh(s) -0.06 0.14 -0.18; Rh(s) 1.26 -2.13 -0.17; O(l) 3.86 -0.70 1.12; O(l) 2.48 1.69 1.12; O(l) 1.36 -5.08 1.17"}, "notes": ["On the clean face it relaxed to O2* + O*."], "doubts": ["Some of these results are doubtful; see the notes after them."], "notes_on_the_results": {"doubts": ["On PET-MAD 19 of 56 starts of O3* broke up, so it may split where it reaches the slab, as most of those starts put it in a ready hole in the layer. Its state is only the lowest that stayed whole."]}, "run_times": ["a search for a fragment's layers with the learned potential PET-MAD (84 atoms): 712 s on 16 vCPUs (AMD EPYC).", "anneals by molecular dynamics, and relaxations with a learned potential, and not DFT (74 atoms): 93 s on one shared H100.", "relaxations with a learned potential, and not DFT, 2 runs (74 to 77 atoms): 2 s each on one shared H100.", "rev-vdW-DF2 relaxation of a slab in our DFT code, 12 runs (74 to 77 atoms): 32 to 512 s each on 16 vCPUs (AMD EPYC, Intel Xeon).", "rev-vdW-DF2 single point on a slab in our DFT code, with a search for lower electronic states, 6 runs (74 to 77 atoms): 20 to 856 s each on 16 vCPUs (AMD EPYC, Intel Xeon).", "a search for a fragment's poses with the learned potential PET-MAD (67 atoms): 278 s on 16 vCPUs (AMD EPYC).", "a search for a fragment's poses among spectators with the learned potential PET-MAD (77 atoms): 439 s on 16 vCPUs (AMD EPYC).", "r²SCAN+rVV10 single point on a slab in our DFT code, with a search for lower electronic states, 3 runs (74 to 77 atoms): 158 to 524 s each on 16 vCPUs (AMD EPYC, Intel Xeon).", "optB88-vdW single point on a slab in our DFT code, with a search for lower electronic states, 3 runs (74 to 77 atoms): 47 to 107 s each on 16 vCPUs (AMD EPYC, Intel Xeon).", "RPBE single point on a slab in our DFT code, with a search for lower electronic states, 3 runs (74 to 77 atoms): 31 to 63 s each on 16 vCPUs (AMD EPYC).", "rev-vdW-DF2 force constants of an adsorbate by finite differences in our DFT code (77 atoms): 501 s on 16 vCPUs (Intel Xeon).", "rev-vdW-DF2 relaxation with a molecule's height held in our DFT code, with the learned potential PET-MAD choosing the steps, 2 runs (77 atoms): 202 to 215 s each on 16 vCPUs (Intel Xeon)."]}